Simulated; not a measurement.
{"formula": "AgAuBr2Cl2", "space_group": "C2/c", "property": "spin–orbit splittings at the band edges", "method": {"name": "r²SCAN with spin–orbit coupling", "program": "dft", "known_error": "In our tests on 11 semiconductors with no atom heavier than tellurium, r²SCAN's split-off energies were typically 5% under the measured ones (in Carrier and Wei, arXiv:cond-mat/0403409), while its gaps are usually too narrow, and its spin splittings have had only one test against measurement (Sakano et al., arXiv:1205.3005)."}, "notes": ["The bands, and so the gap, were made self-consistent with spin–orbit coupling, with no atom moved.", "The crystal has an inversion, which with time reversal keeps every level twofold, so no band's spins are split.", "Coordinates of k are in the reciprocal axes of the conventional cell.", "The remaining notes are on the crystal's structure and ground state.", "r²SCAN+rVV10 puts Cu's and Ag's filled d levels too high, so such a compound's gap is typically 1 to 2 eV too narrow, and can close."], "structure": {"cell": {"a": 12.76, "b": 4.107, "c": 13.23, "beta": 116.72}, "sites": [["Ag", "4e", 0, 0.5271, 0.25], ["Au", "4a", 0, 0, 0], ["Br", "8f", 0.1441, 0.3355, 0.1542], ["Cl", "8f", 0.117, 0.0177, 0.9081]], "relaxed_in": "r²SCAN+rVV10", "starting_structure": "a calculated one, made by putting other elements into a structure from the Materials Project or the Crystallography Open Database and relaxing it with the learned potential PET-OMat"}, "values": {"r²SCAN_gap_without_the_coupling_eV": 0.77, "r²SCAN_gap_with_the_coupling_eV": 0.79, "valence_top_at": "near k = (0, 0.17, 0)", "conduction_bottom_at": "zone-boundary point k = (1, 0, 0)", "valence_spin_splitting_meV": 0, "valence_spin_splitting_coefficient_α_eV_Å": 0, "conduction_spin_splitting_meV": 0, "conduction_spin_splitting_coefficient_α_eV_Å": 0}, "ground_state": {"method": "r²SCAN+rVV10", "program": "dft", "energy_above_hull_meV_per_atom": 0, "magnetic_order": "none"}, "notes_on_the_results": {"notes": ["Without the coupling, neither edge is a threefold level that lies clear of the other bands, so no split-off energy is given."]}, "run_times": {"this_property": ["r²SCAN single point, 2 runs (12 atoms): 10 s (135 k-points) and 12 s (36 k-points) on 4 vCPUs.", "r²SCAN single point with band energies (12 atoms, 100 k-points, bands at 127 k-points): 22 s on 16 vCPUs (Intel Xeon).", "r²SCAN single point with band energies (12 atoms, 100 k-points, bands at 14 k-points): 14 s on 4 vCPUs (AMD EPYC).", "r²SCAN+SOC single point with band energies (12 atoms, 54 k-points, with a search for the band edges over many further k-points): 29 s on 16 vCPUs (Intel Xeon).", "Together these used 16 vCPU-minutes."]}}